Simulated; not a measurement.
{"formula": "ZnIn2Ga", "space_group": "P4/mmm", "property": "relaxed structure and formation energy", "method": {"name": "r²SCAN", "program": "dft", "known_error": "On alloys and other crystals with few anions or none in our tests, it missed measured formation enthalpies by 0.05 eV per atom and volumes by 1.5% on average. Its competing phases and elements may have used any of our builds. Put on one zero, their energies agreed within 0.13 meV per atom in nine of ten, but about one magnetic run in fifty ended in another state."}, "notes": ["A learned potential took the relaxation's first steps, and DFT finished it. No distortion of lower symmetry was looked for, except any that an order of spins or orbitals brings, so the crystal may be unstable against one.", "The hull is built from a list of measured and predicted phases of these elements, in the same method. Most of those were relaxed by a learned potential and then loosely by DFT, which in a few left the potential's cell as it was.", "The states at the Fermi level are averaged over about 0.1 eV.", "The formation energy is relative to hcp Zn, tetragonal In and α-Ga.", "Our list of phases has no other structure of this formula, so none was compared."], "caution": "Some of these results are doubtful; see the notes after them.", "structure": {"cell": {"a": 3.181, "c": 8.349}, "sites": [["Zn", "1a", 0, 0, 0], ["In", "2h", 0.5, 0.5, 0.2387], ["Ga", "1b", 0, 0, 0.5]], "relaxed_in": "r²SCAN", "before_relaxation": {"source": "a calculated one from the Alexandria database", "space_group": "P4/mmm", "cell": {"a": 3.565, "c": 7.076}, "sites": [["Zn", "1a", 0, 0, 0], ["In", "2h", 0.5, 0.5, 0.2392], ["Ga", "1b", 0, 0, 0.5]]}}, "values": {"formation_energy_eV_per_atom": 0.122, "energy_above_hull_meV_per_atom": 130, "cohesive_energy_eV_per_atom": 2.16, "band_gap_eV": 0.0, "states_at_fermi_level_per_eV_per_atom": 0.39, "unenhanced_sommerfeld_coefficient_mJ_per_K2_per_mol_of_atoms": 0.92, "density_g_per_cm3": 7.17, "volume_Å3_per_atom": 21.12, "magnetic_order": "none", "dimensions_of_bonding": 3, "is_polar": false, "nearest_neighbours_Å": {"Zn–In": 3.01, "In–Ga": 3.13}, "neighbours": {"Zn": "8 In at 3.01 Å and 4 Zn at 3.18 Å [cuboctahedron]", "In": "4 Zn at 3.01 Å, 4 Ga at 3.13 Å and 4 In at 3.18 Å [cuboctahedron]", "Ga": "8 In at 3.13 Å and 4 Ga at 3.18 Å [cuboctahedron]"}, "lowest_mixture_of_other_formulas": [{"formula": "ZnIn2", "space_group": "Fm-3m", "share_of_atoms": 0.75, "formation_energy_eV_per_atom": -0.011, "structure_is_from": "Alexandria"}, {"formula": "Ga", "share_of_atoms": 0.25}], "energy_above_that_mixture_meV_per_atom": 130}, "notes_on_the_results": {"notes": ["The crystal's relaxation moved far from the starting structure.", "No lower state came from starting with parallel or opposed spins."]}, "run_times": {"relaxation_and_ground_state": ["The learned potential PET-MAD, first guess at the structure, which DFT may not use (4 atoms): 13 s on 4 vCPUs (AMD EPYC).", "r²SCAN single point, 11 runs: from 9 s (4 atoms, 100 k-points, spin-polarised) to 38 s (8 atoms, 200 k-points, spin-polarised, light settings) on 4 vCPUs (Intel Xeon), summing to 3.4 min.", "r²SCAN relaxation (4 atoms, 432 k-points, 8 steps): 36 s on 4 vCPUs (Intel Xeon).", "r²SCAN relaxation (4 atoms, 2,366 k-points, 15 steps): 31 s on 16 vCPUs (Intel Xeon).", "r²SCAN single point with band energies (4 atoms, 486 k-points, bands at 247 k-points): 20 s on 4 vCPUs (Intel Xeon).", "Together these used 26 vCPU-minutes."]}}